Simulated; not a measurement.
{"formula": "CaNiRhSi2", "space_group": "I-4m2", "property": "Bader charges", "method": {"name": "r²SCAN, with Bader's analysis of the density", "program": "our DFT code", "known_error": "In our tests on over 100 crystals, our DFT code's and VASP's mean charges of an element differed by 0.01 e in the median, and by about 0.3 e at most, in perchlorates, where our DFT code's match a calculation with all the electrons."}, "notes": ["A Bader charge is not an oxidation state: in a salt it's usually smaller, and in an alloy it also counts how the atoms share the space.", "Our own script averages the atoms' charges, and gives any maximum of the density on a bond between two like atoms of a non-metal or metalloid to those atoms.", "Electrons between the atoms, as in an electride, count as an atom's unless the density has a maximum there."], "structure": {"cell": {"a": 3.986, "c": 9.98}, "sites": [["Ca", "2a", 0, 0, 0], ["Ni", "2c", 0, 0.5, 0.25], ["Rh", "2d", 0, 0.5, 0.75], ["Si", "4e", 0, 0, 0.3744]], "relaxed_in": "r²SCAN", "starting_structure": "a calculated one, made by putting other elements into a structure from the Materials Project or the Crystallography Open Database and relaxing it with the learned potential PET-OMat"}, "values": {"mean_charges_e": {"Ca": 1.39, "Ni": -0.37, "Rh": -1.23, "Si": 0.1}, "mean_basin_volumes_Å3": {"Ca": 12.5, "Ni": 14.3, "Rh": 20.4, "Si": 16.0}}, "ground_state": {"method": "r²SCAN", "program": "our DFT code", "energy_above_hull_meV_per_atom": 34, "magnetic_order": "none"}, "run_times": {"this_property": ["Our DFT code, r²SCAN single point with Bader charges (5 atoms, 1,125 k-points): 16 s on 4 vCPUs (AMD EPYC)."]}}